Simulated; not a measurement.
{"formula": "EuIrP", "space_group": "P2_13", "property": "plasma frequency and Fermi velocity", "method": {"name": "r²SCAN", "program": "The DFT code and BoltzTraP2 26.3.1", "known_error": "In our tests on 28 metals, its plasma frequencies missed the measured ones by 13% in the median and were mostly too high, most of all in the magnets Fe and FeSn, at 1.7 and 2.6 times the measured."}, "notes": ["BoltzTraP2 interpolated the bands from 152 irreducible k-points. The sums over the Fermi surface are at 300 K, without spin–orbit coupling. The plasma frequency is Drude's, unscreened. All electrons are taken to have one mean free path λ, which isn't calculated. Correlations that make electrons heavier are left out.", "These are the figures of the magnetic order that is given, and can change much with that order.", "The remaining notes are on the crystal's structure and ground state.", "r²SCAN puts Eu's filled 4f levels too high, which narrows the gap of a compound of divalent Eu or closes it, and its volume can be 5% too small. It also binds trivalent Eu too weakly, by about 0.6 eV for each Eu atom beyond its usual error, in our test against measurement.", "r²SCAN can choose the wrong magnetic order in a metal."], "caution": "The crystal's structure or ground state is in some doubt; see the notes after the results.", "values": {"plasma_frequency_eV": 2.04, "rms_fermi_velocity_1e5_m_per_s": 2.06, "resistivity_times_mean_free_path_1e-16_ohm_m2": 36.7, "spin_polarisation_of_current_percent": -54}, "structure": {"cell": {"a": 6.252}, "sites": [["Eu", "4a", 0.1114, 0.1114, 0.1114], ["Ir", "4a", 0.4147, 0.4147, 0.4147], ["P", "4a", 0.8323, 0.8323, 0.8323]], "relaxed_in": "r²SCAN", "starting_structure": "a calculated one from the Materials Project"}, "ground_state": {"method": "r²SCAN", "program": "dft", "energy_above_hull_meV_per_atom": 0, "magnetic_order": "ferromagnetic", "kind_of_order_is_decided_in_this_method": false}, "notes_on_the_results": {"notes": ["The mean plasma frequency is 0.98 eV for the majority spin and 1.79 eV for the minority spin, which add in squares. In these sums the two spins have 0.68 and 0.08 states per eV and atom, with root-mean-square velocities of 1.05 and 5.49 × 10⁵ m/s. With one relaxation time, the current's spin polarisation is 54%, in favour of the minority spin.", "The remaining notes are on the crystal's structure and ground state.", "The magnetic order is undecided, since the lowest states are too close to rank with confidence.", "Spin–orbit coupling takes the ground state's density of states at the Fermi level from 0.80 to 1.07 per eV per atom. So large a change may come from a sharp peak, and is then unreliable."]}, "run_times": {"this_property": ["r²SCAN single point with band energies, 5 runs (12 atoms, 432 k-points, spin-polarised): from 22 s (bands at 35 k-points) to 80 s (bands at 320 k-points) on 16 vCPUs (AMD EPYC), summing to 4.3 min.", "BoltzTraP2, band interpolation and Boltzmann transport, 3 runs (12 atoms, 42 bands): from 13 s (152 irreducible k-points) to 17 s (60 irreducible k-points) on 4 vCPUs (Intel Xeon), summing to 47 s.", "Together these used 73 vCPU-minutes."]}}